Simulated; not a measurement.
{"formula": "Tl3At2Br", "space_group": "Immm", "property": "effective masses", "method": {"name": "r²SCAN+rVV10 without spin–orbit coupling or phonons, as the bare bands' conductivity masses, averaged over each edge's carriers at 300 K", "program": "The DFT code and BoltzTraP2 26.3.1", "known_error": "Without spin–orbit coupling, masses in compounds of Tl, Pb, Bi, Po or At can be far off, and in our tests on two lead chalcogenides were about four times the measured ones or more."}, "notes": ["A carrier's mass is the harmonic mean over directions.", "The distance to the next band is the least at one k-point, among the states within 0.1 eV of the edge.", "Spin–orbit coupling on its heavy atoms can change the masses markedly.", "Coordinates of k are in the reciprocal axes of the conventional cell.", "The remaining notes are on the crystal's structure and ground state.", "Nearly all the compounds of At from which the hull is built are copies of like elements' compounds, so a missing competing phase is likelier than usual.", "Spin–orbit coupling, left out unless a result names it, is strong in At. In our r²SCAN tests it raised four astatides' formation energies by 0.2 eV per At atom, lowered KAtF₄'s by as much, and narrowed the astatides' gaps by up to 0.9 eV.", "Without spin–orbit coupling, the gap in r²SCAN+rVV10 of a halide of Tl or Pb is typically about 10% too narrow.", "With spin–orbit coupling a gap in r²SCAN+rVV10 is usually too narrow, so it needn't be nearer the real one than the gap without."], "values": {"electron_mass_mₑ": 0.29, "electron_masses_by_direction_mₑ": {"along a": 0.28, "along c": 0.28, "along b": 0.33}, "electron_density_of_states_mass_mₑ": 0.7, "effective_density_of_conduction_states_at_300_K_per_cm3": 1.5e+19, "conduction_bottom_at": "zone-boundary point k = (0.5, 0.5, 0)", "distance_to_the_next_conduction_band_eV": 0.95, "hole_mass_mₑ": 0.4, "hole_masses_by_direction_mₑ": {"along b": 0.29, "along a": 0.5, "along c": 0.51}, "hole_density_of_states_mass_mₑ": 0.78, "effective_density_of_valence_states_at_300_K_per_cm3": 1.7e+19, "valence_top_at": "zone-boundary point k = (0.5, 0.5, 0)", "distance_to_the_next_valence_band_eV": 0.38}, "structure": {"cell": {"a": 4.906, "b": 6.928, "c": 14.55}, "sites": [["Tl", "2a", 0, 0, 0], ["Tl", "4i", 0, 0, 0.3496], ["At", "4j", 0.5, 0, 0.1735], ["Br", "2d", 0.5, 0, 0.5]], "relaxed_in": "r²SCAN+rVV10", "starting_structure": "a guess, made by putting other elements into another crystal's structure, with its cell estimated from like compounds, by learned potentials and a fit to DFT's volumes"}, "ground_state": {"method": "r²SCAN+rVV10", "program": "dft", "energy_above_hull_meV_per_atom": 32, "magnetic_order": "none"}, "run_times": {"this_property": ["r²SCAN+rVV10 single point with band energies (6 atoms, 48 k-points, bands at 42 k-points): 31 s on 4 vCPUs (Intel Xeon).", "r²SCAN+rVV10 single point with band energies, 5 runs (6 atoms, 48 k-points): from 19 s (bands at 199 k-points) to 29 s (bands at 320 k-points) on 16 vCPUs (Intel Xeon), summing to 2.0 min.", "BoltzTraP2, band interpolation and Boltzmann transport (6 atoms, 3 bands, 724 irreducible k-points): 16 s on 4 vCPUs (Intel Xeon).", "Together these used 35 vCPU-minutes."]}}